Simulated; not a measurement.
{"formula": "CsK2Sn2Cl7", "space_group": "Imm2", "property": "spin–orbit splittings at the band edges", "method": {"name": "r²SCAN with spin–orbit coupling", "program": "dft", "known_error": "In our tests on 11 semiconductors with no atom heavier than tellurium, r²SCAN's split-off energies were typically 5% under the measured ones (in Carrier and Wei, arXiv:cond-mat/0403409), while its gaps are usually too narrow, and its spin splittings have had only one test against measurement (Sakano et al., arXiv:1205.3005)."}, "notes": ["The bands, and so the gap, were made self-consistent with spin–orbit coupling, with no atom moved.", "Coordinates of k are in the reciprocal axes of the conventional cell.", "The remaining notes are on the crystal's structure and ground state.", "The gap of a halide in r²SCAN+rVV10 is typically 25 to 35% too narrow, by our tests.", "With spin–orbit coupling a gap in r²SCAN+rVV10 is usually too narrow, so it needn't be nearer the real one than the gap without."], "caution": "The crystal's structure or ground state is in some doubt; see the notes after the results.", "values": {"r²SCAN_gap_without_the_coupling_eV": 2.44, "r²SCAN_gap_with_the_coupling_eV": 2.33, "valence_top_at": "zone-boundary point k = (0.5, 0.5, 0.5)", "conduction_bottom_at": "near k = (0.48, 0.56, 0.49)", "valence_spin_splitting_meV": 4, "conduction_spin_splitting_meV": 75, "conduction_spin_splitting_coefficient_α_eV_Å": 1.3}, "structure": {"cell": {"a": 5.756, "b": 22.451, "c": 6.068}, "sites": [["Cs", "2a", 0, 0, 0], ["K", "4d", 0, 0.2631, 0.5752], ["Sn", "4d", 0, 0.3821, 1.0099], ["Cl", "2b", 0, 0.5, 0.9323], ["Cl", "4d", 0, 0.1167, 0.5278], ["Cl", "4d", 0, 0.2559, 1.0813], ["Cl", "4d", 0, 0.3991, 0.4189]], "relaxed_in": "r²SCAN+rVV10", "starting_structure": "a calculated one from the Alexandria database"}, "ground_state": {"method": "r²SCAN+rVV10", "program": "dft", "energy_above_hull_meV_per_atom": 50, "magnetic_order": "none"}, "notes_on_the_results": {"notes": ["Without the coupling, the conduction edge at the zone-boundary point k = (0.5, 0.5, 0.5) has three levels within 490 meV. With it, the second pair of levels there lies 357 meV higher than the first, and the third 595 meV higher. The closest fit to one threefold level has a split-off energy of 259 meV. That doesn't count as a value, since levels so far apart may be unrelated, and fit by chance.", "Without the coupling, the valence edge isn't a threefold level that lies clear of the other bands, so it gets no split-off energy.", "Spins at the valence edge: the band's two branches lie 4.0 meV apart. The edge is a valley away from the k-points at which time reversal makes them meet, so it has no linear coefficient. Of such points the band comes nearest to the edge at the zone-boundary point k = (0.5, 0, 0.5), 2.0 meV lower, near which its branches part by 2αk, with α of 0.31 eV Å roughly along [1 0 0] and next to nothing across it.", "Spins at the conduction edge: the band's two branches lie 75 meV apart. The edge lies 0.127 Å⁻¹ from the zone-boundary point k = (0.5, 0, 0.5), where time reversal makes them meet, and 29 meV lower than the band there. Near that point they part by 2αk, with a linear coefficient α of 1.27 eV Å roughly along [1 0 0], 0.28 along [0 1 0], and next to nothing at right angles to both. The edge's offset is partly in a direction with less splitting, and parts the levels only as 0.036 Å⁻¹ would at the largest α. The spins keep mostly to one axis, along [0 1 0]. Their component along it makes up 96% of their squared length, with each direction of k weighted by its splitting squared. Rashba's pattern makes up 52% of the spins' squared length, with the same weights.", "The remaining notes are on the crystal's structure and ground state.", "The crystal's relaxation moved far from the starting structure."]}, "run_times": {"this_property": ["r²SCAN single point, 2 runs (12 atoms): 15 s (25 k-points) and 34 s (100 k-points) on 4 vCPUs (Intel Xeon).", "r²SCAN single point with band energies (12 atoms, 25 k-points, bands at 60 k-points): 12 s on 16 vCPUs (Intel Xeon).", "r²SCAN single point with band energies, 2 runs (12 atoms, 25 k-points): 27 s (bands at 31 k-points) and 35 s (bands at 30 k-points) on 4 vCPUs (Intel Xeon).", "r²SCAN+SOC single point with band energies (12 atoms, 25 k-points, with a search for the band edges over many further k-points): 55 s on 16 vCPUs (Intel Xeon).", "Together these used 25 vCPU-minutes."]}}